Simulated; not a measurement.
{"formula": "MgIn2S4", "space_group": "Imma", "property": "the elastic constants, and the bulk, shear and Young's moduli", "method": {"name": "small strains, starting from the crystal as relaxed in r²SCAN", "program": "VASP 6.6.1", "run_in": "r²SCAN", "as_run": ["VASP strained the relaxed crystal, in r²SCAN."], "by_quantity": ["elastic constant C₁₁, elastic constant C₁₂, elastic constant C₁₃, elastic constant C₃₃, elastic constant C₄₄, elastic constant C₆₆: r²SCAN; in the model cell's axes, which needn't be the real crystal's"], "in_general": "The cell is strained slightly along each independent direction, its atoms are relaxed, and the elastic constants are read from the stresses, in the ground state's own method and magnetic order. The moduli are Hill's means for a dense polycrystal at 0 K. They say how a perfect crystal gives at first, and nothing of when it yields or breaks. Our DFT code, VASP or ABINIT gives the forces and stresses, and our own scripts fit the constants to them. Outside our DFT code they also relax the atoms, and they correct VASP's stress for its cutoff.", "caveats": ["The real crystal is a cubic spinel that is mostly inverse, with Mg and In mixed on the octahedral sites. This is an ordered model of the wholly inverse one, in Imma, whose a and b axes lie at 45° to the cube's."]}, "notes": ["VASP strained the relaxed crystal, in r²SCAN."], "values": {"bulk_modulus_in_GPa": 72, "shear_modulus_in_GPa": 29, "Young's_modulus_in_GPa": 78}, "structure": {"cell": {"a": 7.656, "b": 7.574, "c": 10.72}, "sites": [["Mg", "4a", 0, 0, 0], ["In", "4c", 0.25, 0.25, 0.25], ["In", "4e", 0, 0.25, 0.6153], ["S", "8h", 0, 0.012, 0.2415], ["S", "8i", 0.228, 0.25, 0.0082]], "relaxed_in": "r²SCAN", "starting_structure": "a guess, made by putting its elements into the structure of NiFe2O4 from the Materials Project"}, "notes_on_the_results": {"notes": ["Elastic constants in GPa (atoms relaxed under strains of about 1%, x along a and y in the plane of a and b): C₁₁ = 130, C₁₂ = 37.6, C₁₃ = 60.2, C₂₂ = 118, C₂₃ = 58.8, C₃₃ = 88.0, C₄₄ = 42.4, C₅₅ = 44.4, C₆₆ = 16.4.", "A polycrystal, by Hill's mean: bulk modulus 71.9 GPa, shear modulus 29.4 GPa, Young's modulus 77.6 GPa, Poisson's ratio 0.32."]}, "run_times": {"this_calculation": ["The learned potential PET-OMat, finite-difference Hessian to precondition DFT's relaxation, 7 runs (14 atoms): 8 to 10 s each on 4 vCPUs (AMD EPYC), summing to 65 s.", "VASP, r²SCAN relaxation in a fixed cell for the elastic constants, 7 runs (14 atoms, 72 k-points): from 5.0 min (2 steps) to 12 min (4 steps) on 16 vCPUs, summing to 61 min.", "Together these used 16 vCPU-hours."]}}